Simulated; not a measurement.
{"material": "amorphous Si₇₁Zr₂₃P₆ oxide", "nominal_atomic_percent": {"O": 67.0, "P": 1.98, "Si": 23.43, "Zr": 7.59}, "how_its_cells_were_made": "The learned potential PET-MAD-S 1.6 cooled 6 melts of about 100 atoms (starting temperature 3800 to 4500 K) at 85 to 98 K/ps, with its pressure corrected to DFT's, to 45% of their starting temperature, and then to 300 K in a few ps. VASP, in r²SCAN+rVV10 without spin, then relaxed each glass's atoms and volume at 0 K. Springs kept the hot anions from pairing. So fast a quench leaves more disorder than a real glass has, and the composition may really crystallise or unmix.", "cells": 6, "density": {"method": "The volume that VASP's r²SCAN+rVV10 gave after the learned potential's quench.", "known_error": "It was 4% from the measured density (root mean square) in 45 oxide glasses and dense films.", "caution": "Some of these results are doubtful; see the notes after them.", "g_per_cm3": 2.83, "notes_on_the_results": {"caution": ["In cell 4, 9.3% of the volume lies over 2.2 Å from any atom, where another cell of this glass has 2%. Such holes can put the density, the conductivity and the dielectric constants far under a dense film's."]}}, "thermal_conductivity": {"method": "Calculated by the harmonic theory of Allen and Feldman, in r²SCAN+rVV10 without spin, by our plane-wave PAW DFT code. That relaxed each cell's atoms again at its volume, to 0.003 eV/Å, and found its force constants by perturbation theory, at 500 eV and Γ. They were interpolated to 4×4×4 wavevectors, with the long-ranged forces of the Born charges. A mode's diffusivity sums its couplings to the others by the heat flux, and we gave that sum's delta function a Gaussian's standard deviation of 1.4 to 1.5 meV, which is four spacings of the lower half of the modes. The modes have Bose–Einstein statistics, and the structure is frozen at every temperature. Anharmonicity, the long free paths of sound waves, any electrons' heat and a film's interfaces are left out.", "known_error": "It usually reads low, and it failed its check on films. For about 55 bulk oxide glasses at room temperature, it gave a median 0.8 of the measured value, and 0.65 to 1.1 for eight in ten. About a quarter of those were measured as diffusivities, which we multiplied by our own heat capacities. For 19 oxide and nitride films the median was 0.8 too, but that range was 0.5 to 1.6, and it predicted the changes between one laboratory's films no better than assuming none. In–Zn and In–Ga–Zn oxides read 0.45 to 0.75, and no oxide of Hf or Zr could be checked. Other temperatures are nearly unchecked, and the cold values can be much lower still, as Si₃N₄'s was at 100 K.", "numerical_tests": "In tests on three to fourteen oxide cells each, other k-points, a higher cutoff or HSE06 moved the value at 300 K by under 2%. Twice the atoms moved Al₂O₃'s by 2%, and SiO₂'s by −1 ± 8%. VASP's force constants, with our own sum, agreed within 3% in two cells.", "cautions": ["Some of these results are doubtful; see the notes after them."], "at_300_k_w_per_m_k": 0.726, "its_standard_error_over_the_cells": 0.01, "by_cell_at_300_k_w_per_m_k": {"1": 0.769, "2": 0.687, "3": 0.751, "4": 0.722, "5": 0.7, "6": 0.726}, "thermal_diffusivity_at_300_k_mm2_per_s": 0.41, "by_temperature_w_per_m_k": {"100 K": 0.397, "150 K": 0.527, "200 K": 0.614, "250 K": 0.678, "300 K": 0.726, "400 K": 0.793, "500 K": 0.837, "600 K": 0.866}, "notes_on_the_results": {"cautions": ["In cell 6, some interpolated modes away from Γ are imaginary, and are left out."]}}, "minimum_thermal_conductivity": {"method": "Cahill and Pohl's formula, for comparison, with the speeds of sound from Voigt's averages of VASP's r²SCAN+rVV10 elastic constants. For those a learned potential proposed how the ions follow a strain.", "known_error": "For about 75 oxides and nitrides, the value at 300 K was a median 1.0 times the measured one, and 0.7 to 1.6 for eight in ten. Such cells' Young's moduli average about a fifth under the measured ones, so the speeds are probably a tenth low.", "longitudinal_and_transverse_speeds_km_per_s": [5.09, 3.05], "at_300_k_w_per_m_k": 0.93, "at_high_temperature_w_per_m_k": 1.0}, "thermodynamics": {"method": "Our harmonic sums over the same r²SCAN+rVV10 modes of our DFT code, at constant volume.", "known_error": "They weren't checked against measurements. They leave out anharmonicity, expansion, the glass transition and the configurational entropy.", "heat_capacity_j_per_g_k": {"100 K": 0.238, "150 K": 0.366, "200 K": 0.471, "250 K": 0.557, "300 K": 0.628, "400 K": 0.735, "500 K": 0.806, "600 K": 0.854}, "vibrational_entropy_at_300_k_j_per_k_and_mole_of_atoms": 15.6, "zero_point_energy_mev_per_atom": 96.5}, "vibrations": {"method": "Our sums over the same harmonic r²SCAN+rVV10 modes and Allen–Feldman diffusivities of our DFT code, with the cells pooled. A participation ratio is 1 where all atoms share a mode's energy equally.", "known_error": "They weren't checked against measurements. In four cells of various glasses, VASP's wavenumbers agreed within about 5 cm⁻¹ (root mean square). So small a cell describes the lowest band poorly, and overstates a localised mode's participation ratio.", "columns": ["per cent of the modes", "their mean diffusivity in mm²/s", "per cent of the conductivity at 300 K", "their mean participation ratio at Γ", "per cent of the infrared intensity at Γ, by the Born charges of every cell"], "by_wavenumber_per_cm": {"0 to 100": [7.1, 0.829, 22.6, 0.4, 0.2], "100 to 200": [13.2, 0.613, 30.2, 0.45, 1.2], "200 to 300": [13.0, 0.411, 18.5, 0.42, 3.0], "300 to 400": [12.8, 0.294, 11.7, 0.42, 6.7], "400 to 500": [11.3, 0.256, 7.8, 0.41, 9.2], "500 to 600": [7.3, 0.185, 3.1, 0.3, 5.0], "600 to 700": [5.0, 0.145, 1.3, 0.23, 3.9], "700 to 800": [5.4, 0.172, 1.3, 0.25, 4.5], "800 to 900": [4.6, 0.11, 0.6, 0.15, 8.0], "900 to 1000": [5.9, 0.148, 0.7, 0.15, 24.5], "1000 to 1100": [7.6, 0.221, 1.1, 0.21, 22.5], "1100 to 1200": [5.2, 0.273, 0.7, 0.18, 9.1], "1200 to 1300": [1.4, 0.208, 0.1, 0.07, 2.2], "1300 to 1400": [0.1, 0.009, 0.0, 0.02, 0.1]}}, "dielectric_response": {"method": "Perturbation theory in r²SCAN+rVV10 by our DFT code, on a shifted 2×2×2 mesh, with the ions' part from the harmonic modes at Γ. One soft mode can dominate that part in a cell, so these are medians over every cell.", "known_error": "These weren't themselves checked against measurements. In 356 oxide cells both constants were a median 2% above those of a method in VASP, whose static constant erred by about 25% against measured oxides. That one was 1.6 to 1.8 times too high for five of nine films with much La or Zr, and only 0.4 to 0.6 of the four highest measured constants, those of Nb₂O₅, SrTa₂O₆, LaLuO₃ and a bismuth borate.", "electronic_dielectric_constant": 2.58, "static_dielectric_constant": 6.43, "mean_born_charges_e": {"O": -1.8, "P": 3.52, "Si": 3.38, "Zr": 4.4}}, "run_times": ["r²SCAN+rVV10 relaxation, perturbation theory with a field and Allen–Feldman sums in our DFT code, 6 runs (97 to 103 atoms): 442 to 721 s each on 16 vCPUs (AMD EPYC)."]}